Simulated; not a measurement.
{"formula": "Ni3(BO3)2", "space_group": "Pnnm", "property": "the electronic and static permittivities, Born charges and optical vibrations at Γ", "method": {"name": "the dielectric response, starting from the crystal as relaxed in PBE+U (U = 6.2 eV on Ni)", "program": "our DFT code", "run_in": "PBE+U", "as_run": ["Our DFT code calculated the response to a field and the vibrations at Γ by perturbation theory in PBE+U, for the relaxed crystal, in its magnetic order and averaged over that order's domains."], "by_quantity": ["birefringence: PBE+U, of the electrons alone, at long wavelengths; in size", "refractive index: PBE+U, of the electrons alone, at long wavelengths"], "in_general": "Perturbation theory gives the electronic permittivity and, except in most magnets, the Born charges. Where it can't take the ground state's functional, another stands in. Harmonic vibrations give the ions' part. Against measurements, r²SCAN's electronic permittivity was typically 5% off (HSE06's 2%), at worst 31% high or 66% low, and the top frequency 3%. Across 120 crystals, r²SCAN's static permittivity was typically 4% off below 20, and 21% above. Our DFT code gives the electrons' response and force constants. A repeat uses VASP. Our own scripts take slopes where runs give only forces or Berry phases, impose symmetry and sum rules, find the modes, and apply Gonze and Lee's formulas."}, "notes": ["Our DFT code calculated the response to a field and the vibrations at Γ by perturbation theory in PBE+U, for the relaxed crystal, in its magnetic order and averaged over that order's domains."], "structure": {"cell": {"a": 4.521, "b": 5.497, "c": 8.445}, "sites": [["Ni", "2a", 0, 0, 0], ["Ni", "4f", 0, 0.5, 0.1843], ["B", "4g", 0.4584, 0.2536, 0], ["O", "4g", 0.248, 0.676, 0], ["O", "8h", 0.1992, 0.7017, 0.361]], "relaxed_in": "PBE+U (U = 6.2 eV on Ni)", "starting_structure": "a measured one from the Crystallography Open Database"}, "values": {"electronic_permittivity": 3.86, "static_permittivity": 8.2, "refractive_index": 1.965, "birefringence": 0.056, "lowest_optical_vibration_at_Γ_in_cm⁻¹": 121, "highest_vibration_at_Γ_without_the_longitudinal_shift_in_cm⁻¹": 1231, "highest_vibration_at_Γ_with_the_longitudinal_shift_in_cm⁻¹": 1349}, "notes_on_the_results": {"notes": ["Electronic permittivity ε∞, with the ions held: 4.01 along a, 3.79 along b and 3.79 along c, with a mean of 3.86. Well below the gap and above the vibrations, the mean gives a refractive index of 1.965, and the birefringence is 0.056.", "Born charges in e, as means over directions: Ni1 +2.03 (principal values +1.40, +2.16 and +2.54), Ni2 +2.26 (principal values +2.08, +2.24 and +2.46), B +2.23 (principal values +1.16, +2.34 and +3.20), O1 −1.90 (principal values −2.73, −1.72 and −1.26), O2 −1.80 (principal values −2.25, −1.69 and −1.47).", "Static permittivity, with the ions free and the cell held: 8.60 along a, 8.55 along b and 7.47 along c, with a mean of 8.21. Of the 4.35 that the ions add to the mean, 0.95 comes from the vibration at 305 cm⁻¹ (kinetic energy 47% O and 43% Ni), 0.79 from that at 294 cm⁻¹ (45% O, 43% Ni and 12% B) and 0.76 from that at 345 cm⁻¹ (49% Ni and 45% O). The lowest vibration that adds 0.1 or more is at 232 cm⁻¹ (87% Ni and 10% O), and adds 0.31. The polar vibrations' mean frequency, weighted by what each adds and taken over inverse squares, is 328 cm⁻¹. That leaves out those under 195 cm⁻¹, which together add only 0.07.", "Optical vibrations at Γ, without the longitudinal shift, run from 121 to 1231 cm⁻¹, and number 63. The lowest one's kinetic energy is 57% Ni and 36% O, and the highest one's 74% B and 26% O. With the field that a long polar wave brings, the highest frequency in any direction is 1349 cm⁻¹."]}, "run_times": {"this_calculation": ["Our DFT code, PBE+U DFPT Γ-point phonons, permittivity and Born charges with their ground state (44 atoms, 24 k-points, 48-point k-mesh for the field's response in a reduced basis, spin-polarised): 1.7 h on 16 vCPUs (Intel Xeon)."]}}